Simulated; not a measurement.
{"formula": "MgO", "space_group": "Fm-3m", "property": "surface energy and band edges", "of": {"face": "(1 1 0)", "termination": "MgO, with MgO at 1.49 Å beneath it as cut"}, "method": {"name": "r²SCAN on a slab, with HSE06 for the band edges that are marked so", "program": "dft", "known_error": "In our tests on ten faces, ionisation energies were on average 0.4 eV off in HSE06 and 0.8 in r²SCAN, and up to 1.1 and 1.7 too low (MgO), and seven faces' affinities 0.3 and 0.4 eV off on average, and up to 0.9 and 1.2; the surface energy is untested."}, "notes": ["The band edges are the crystal's own, and leave out the face's states in the gap.", "The cut breaks 32.0 Mg–O (2.10 Å) bonds per nm², for the two new faces together.", "The slab is bare and stoichiometric. A learned potential (PET-OMat) chose its cut and starting positions, from which r²SCAN relaxed it, with its middle held. A reconstruction may have been missed.", "The remaining notes are on the crystal's structure and ground state.", "The gap in r²SCAN is typically 20 to 30% too narrow, by our tests."], "caution": "The crystal's structure or ground state is in some doubt; see the notes after the results.", "values": {"surface_energy_J_per_m2": 2.48, "ionisation_energy_eV": 5.79, "electron_affinity_eV": 0.11, "ionisation_energy_hse06_eV": 6.41, "electron_affinity_hse06_eV": -0.13, "gap_at_face_eV": 2.76, "filled_surface_states_above_valence_top_eV": 0.96, "empty_surface_states_below_conduction_bottom_eV": 1.96, "tensile_surface_stress_averaged_over_directions_N_per_m": 1.0, "outer_atoms_move_out_from_slab_middle_A": {"Mg": -0.13, "O": -0.05}}, "measured": ["The measured ionisation energy is 7.15 ± 0.15 eV, on the (001) face, by photoelectron spectroscopy, on a thin film on silver (Jaouen et al., Applied Physics Letters, 2010).", "A measured value depends on the face, and on how clean and flat the surface was.", "Measured on MgO (Fm-3m): electron affinity 1 eV.", "Measured on MgO (Fm-3m): electron affinity 0.85 eV.", "Measured on MgO (rocksalt, Fm-3m): electron affinity 0.85 eV (300 K).", "Measured on MgO (Fm-3m): ionisation energy 9.1 eV (UPS).", "Measured on MgO (Fm-3m): mean surface energy 1 J/m² (298 K, in vacuum).", "Measured on MgO (Fm-3m): mean surface energy 1.04 J/m² (powder, smoke particles, heat of solution).", "Measured on MgO (Fm-3m): mean surface energy 1 J/m² (298 K)."], "structure": {"cell": {"a": 4.204}, "sites": [["Mg", "4a", 0, 0, 0], ["O", "4b", 0.5, 0.5, 0.5]], "relaxed_in": "r²SCAN", "starting_structure": "a measured one from the Crystallography Open Database", "slab": {"atoms": 28, "thickness_A": 20.8, "surface_cell": {"a": 2.97, "b": 4.2, "gamma": 90.0}}}, "ground_state": {"method": "r²SCAN", "program": "dft", "energy_above_hull_meV_per_atom": 0, "magnetic_order": "none"}, "notes_on_the_results": {"notes": ["Another cut of this face gives 1.83 J/m².", "The remaining notes are on the crystal's structure and ground state.", "Learned potentials relaxed some other structures of this formula and put them higher, and DFT didn't calculate them, so one may still be lower."]}, "run_times": {"this_property": ["The learned potential PET-OMat, screening and relaxations of candidate slabs, 3 runs (at most 128 atoms): from 28 s (1 face) to 41 s (7 faces) on 16 vCPUs, summing to 1.7 min.", "r²SCAN relaxation in a fixed cell, 3 runs (cell with vacuum): from 9 s (14 atoms, 36 k-points, 3 steps) to 27 s (20 atoms, 24 k-points, 3 steps) on 4 vCPUs (Intel Xeon), summing to 50 s.", "r²SCAN relaxation in a fixed cell, 7 runs (cell with vacuum): from 15 s (28 atoms, 24 k-points, 3 steps) to 2.3 min (84 atoms, 8 k-points, 4 steps) on 16 vCPUs (Intel Xeon), summing to 4.9 min.", "r²SCAN single point, 16 runs: from 1 s (2 atoms, 588 k-points) to 57 s (28 atoms, 35 k-points, cell with vacuum) on 4 vCPUs (Intel Xeon), summing to 3.7 min.", "r²SCAN single point, 4 runs (cell with vacuum): from 13 s (42 atoms, 25 k-points) to 37 s (84 atoms, 15 k-points) on 16 vCPUs (Intel Xeon), summing to 1.7 min.", "r²SCAN single point with band energies, 5 runs (cell with vacuum): from 10 s (20 atoms, 49 k-points, bands at 38 k-points) to 1.9 min (56 atoms, 20 k-points, bands at 33 k-points) on 16 vCPUs (Intel Xeon), summing to 4.3 min.", "r²SCAN single point with band energies (2 atoms, 7×7×7 k-mesh, bands at 1 k-point): 1 s on 4 vCPUs (Intel Xeon).", "HSE06 single point, 6 runs: from 2 s (2 atoms, 7×7×7 k-mesh) to 5.0 min (60 atoms, 6 k-points, cell with vacuum) on 16 vCPUs (Intel Xeon), summing to 8.7 min.", "Together these used 6.0 vCPU-hours.", "These runs were for 5 cuts of its faces together."]}}